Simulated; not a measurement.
{"formula": "TiO2", "space_group": "I4_1/amd", "property": "a dopant's or impurity's charge states, levels and formation energy", "of": {"defect": "interstitial Ni"}, "series": ["Guests between the atoms in TiO2 (I4_1/amd)", "Ni between the atoms in different crystals"], "results": {"r²SCAN": {"method": {"name": "r²SCAN supercell at one k-point, searched from several starting structures in PBEsol, corrected for its size, and set against HSE06's band edges, with the energies of the states that are stable or nearly so from a larger supercell of 144 atoms", "program": "VASP 6.6.1 for the supercells and the alignment of the band edges, and our DFT code for the host's permittivities, gap in HSE06 and competing phases, with our own scripts for the search, the relaxations and the size correction", "known_error": "As it's run here, against 10 measured levels of interstitials (all in Si or Ge), this method was 0.08 eV off on average, or 7% of the gap (18% at worst), where guessing mid-gap is 27% off. Any that it didn't find in the gap (2) count as at its edge. That passed our mark. The tests of the method as it's run here weren't blind: the calculation, and our rules for which values count, were refined after results on those cases had been seen, though nothing was fitted to them. Formation energies were checked only for 8 interstitial 3d metals in Si, and were 0.43 eV (16%) from measured ones on average, and mostly too low.", "formation_energies": "They are VASP's, all lowered by 0.15 eV, which is our DFT code's difference from it on single points at a charge of +2, each with its own elements. That is because VASP's PAW files here are lighter. At a charge of +4 the shifted energy still lies about 0.18 eV above our DFT code's."}, "values": {"host_band_gap_in_HSE06_eV": 3.63, "stable_charges": [4, 3, 2, 1, 0], "further_charges_may_be_stable": true, "transition_levels": [{"charges": "+4/+3", "above_valence_band_eV": 0.94, "below_conduction_band_eV": 2.69}, {"charges": "+3/+2", "above_valence_band_eV": 1.72, "below_conduction_band_eV": 1.91}, {"charges": "+2/+1", "above_valence_band_eV": 2.85, "below_conduction_band_eV": 0.78}, {"charges": "+1/0", "above_valence_band_eV": null, "below_conduction_band_eV": null}], "formation_energy_with_fermi_level_at_valence_band_top_eV": {"+4": -7.47, "+3": -6.53, "+2": -4.81, "+1": -1.96, "0": null}, "formation_energy_with_fermi_level_in_mid_gap_eV": -1.18, "growth_for_these_energies": {"favours_the_defect": "most", "chemical_potentials_from_elements_at_0_K_eV": {"Ni": 0.0}, "in_equilibrium_with": ["elemental Ni"]}, "unpaired_electrons": {"+4": 2, "+3": 1, "+2": null, "+1": 1}, "capture_of_a_carrier": {"charge_before": 3, "captures": "electron", "zero_phonon_line_eV": 1.91, "relaxation_energy_eV": 0.73, "mean_phonon_energy_meV": 69, "huang_rhys_factor": 10.6, "classical_barrier_to_nonradiative_capture_eV": 0.48, "emission_peak_if_radiative_eV": 1.18, "emission_width_at_300_K_eV": 0.56}}, "bader_charges": {"method": "Bader's partition of r²SCAN's density in our DFT code, on VASP's structures and spins, in units of e. They are usually much smaller than formal charges.", "by_the_cell's_charge": {"+4": {"guest": 1.52, "nearest_neighbours": [{"element": "O", "count": 5, "mean_charge": -1.1, "in_the_perfect_crystal": -1.19}]}, "+3": {"guest": 1.37, "nearest_neighbours": [{"element": "O", "count": 4, "mean_charge": -1.15, "in_the_perfect_crystal": -1.19}]}, "+2": {"guest": 1.06, "nearest_neighbours": [{"element": "O", "count": 4, "mean_charge": -1.2, "in_the_perfect_crystal": -1.19}]}, "+1": {"guest": 0.85, "nearest_neighbours": [{"element": "O", "count": 4, "mean_charge": -1.24, "in_the_perfect_crystal": -1.19}]}}}, "second_code": {"method": "Our DFT code repeated the stable states in r²SCAN as single points on VASP's structures and spins, with its own PAW files and its own energies of the elements. It then searched each for a lower electronic state, with the spin free and the atoms held. The structures, the band edges, any change in a larger supercell and any hydrogen-like estimate are taken from the first calculation, so those aren't checked.", "levels_above_valence_band": {"(+4/+3)": {"VASP_eV": 0.94, "dft_eV": 1.01, "difference_as_percent_of_the_gap": 1.9}, "(+3/+2)": {"VASP_eV": 1.72, "dft_eV": 1.83, "difference_as_percent_of_the_gap": 3.1}, "(+2/+1)": {"VASP_eV": 2.85, "dft_eV": 2.93, "difference_as_percent_of_the_gap": 2.1}}, "formation_energy_from_the_elements_in_mid_gap": {"dft_eV": -1.18, "difference_as_percent": -15.0}, "search_by_charge": {"+4": "It found no state more than 0.05 eV lower.", "+3": "It found no state more than 0.05 eV lower.", "+2": "It found no state more than 0.05 eV lower.", "+1": "It found no state more than 0.05 eV lower."}}, "g0w0": {"method": "Our DFT code ran G₀W₀ from r²SCAN, without spin–orbit coupling, on the host's own cell, with a k-mesh of 4×4×4, and on the defect's closed shells, with the supercell's 72 sites and one k-point. A closed shell's quasiparticle gives the level with the atoms held, and our own code corrects that for the cell's size, taking its charge as a point. VASP's energy of the relaxation that follows is added where an electron leaves, and subtracted where one arrives. A level that takes several electrons at once is the mean of its steps. These levels weren't converged in the cell's size or checked against measurements, and a d or f level can depend strongly on the functional from which G₀W₀ starts.", "host's_gap_eV": 3.52, "levels": {"(+3/+2)": {"r²SCAN's_level_as_percent_of_HSE06's_gap": 47, "G₀W₀'s_level_above_its_valence_band_eV": 1.89, "as_percent_of_its_gap": 54, "steps": [{"from_charge": 2, "to_charge": 3, "G₀W₀'s_level_with_the_atoms_held_eV": 1.02, "r²SCAN's_relaxation_energy_eV": 0.91, "change_in_a_larger_supercell_eV": -0.05}]}, "(+2/+1)": {"r²SCAN's_level_as_percent_of_HSE06's_gap": 78, "no_value_in_G₀W₀": "Some of the charge went to a band."}}}}, "HSE06": {"method": {"name": "HSE06 supercell at one k-point, with the atoms relaxed from where r²SCAN left them after a search in PBEsol, and corrected for its size, with r²SCAN's changes of energy in a larger supercell of 144 atoms", "program": "Our DFT code, after the semilocal runs in VASP 6.6.1, with our own scripts for the search, the relaxations and the size correction", "known_error": "As it's run here, against 9 measured levels of interstitials (all in Si or Ge), this method was 0.13 eV off on average, or 12% of the gap (28% at worst), where guessing mid-gap is 26% off. Any that it didn't find in the gap (2) count as at its edge. That missed our pass mark, since it lacked over a fifth of the levels. It gave no value for 1 more. The tests of the method as it's run here weren't blind: the calculation, and our rules for which values count, were refined after results on those cases had been seen, though nothing was fitted to them."}, "values": {"host_band_gap_eV": 3.67, "stable_charges": [4, 3, 2, 1, 0], "further_charges_may_be_stable": true, "transition_levels": [{"charges": "+4/+3", "above_valence_band_eV": 0.76, "below_conduction_band_eV": 2.91}, {"charges": "+3/+2", "above_valence_band_eV": 1.58, "below_conduction_band_eV": 2.09}, {"charges": "+2/+1", "above_valence_band_eV": 3.26, "below_conduction_band_eV": 0.41}, {"charges": "+1/0", "above_valence_band_eV": null, "below_conduction_band_eV": null}], "capture_of_a_carrier": {"charge_before": 3, "captures": "electron", "zero_phonon_line_eV": 2.09, "relaxation_energy_eV": 1.41, "mean_phonon_energy_meV": 77, "huang_rhys_factor": 18.3, "classical_barrier_to_nonradiative_capture_eV": 0.08, "emission_peak_if_radiative_eV": null, "emission_width_at_300_K_eV": null}}}, "DD-RSH-CAM": {"method": {"name": "DD-RSH-CAM supercell at one k-point, with the atoms relaxed from where r²SCAN left them after a search in PBEsol, and corrected for its size, with r²SCAN's changes of energy in a larger supercell of 144 atoms", "program": "Our DFT code, after the semilocal runs in VASP 6.6.1, with our own scripts for the search, the relaxations and the size correction", "known_error": "As it's run here, against 9 measured levels of interstitials (all in Si or Ge), this method was 0.23 eV off on average, or 20% of the gap (54% at worst), and mostly too high, where guessing mid-gap is 26% off. Any that it didn't find in the gap (2) count as at its edge. That missed our pass mark, since it lacked over a fifth of the levels. It gave no value for 1 more. The tests of the method as it's run here weren't blind: the calculation, and our rules for which values count, were refined after results on those cases had been seen, though nothing was fitted to them."}, "values": {"host_band_gap_eV": 4.66, "stable_charges": null, "transition_levels": [{"charges": "+4/+2", "above_valence_band_eV": 1.36, "below_conduction_band_eV": 3.3}, {"charges": "+2/0", "above_valence_band_eV": null, "below_conduction_band_eV": null}]}}}, "formation_energy_from_the_elements_in_mid_gap": {"about": "The guest comes from its element at 0 K, and any atom that it replaces returns to its own, so no compound limits their chemical potentials. The Fermi level is in the middle of HSE06's gap, and each method has its own lowest charge there. The elements have r²SCAN's structures and magnetic orders in each method, but for weak moments and moves worth under 0.05 eV, and any change that r²SCAN found in a larger supercell is added in each. Unless it's noted otherwise, the r²SCAN and rev-vdW-DF2 values are VASP's, shifted by our DFT code's difference from it on single points in r²SCAN. The HSE06 value comes from the same code and supercells as its levels, with no dispersion forces. The rev-vdW-DF2 value comes from single points in VASP on r²SCAN's structures and spins, at each charge within 0.5 eV of the lowest in r²SCAN. HSE06's and rev-vdW-DF2's formation energies haven't been checked against measurements. HSE06's value rests on elemental Ni, and a hybrid is poorly suited to a magnetic metal.", "r²SCAN": {"program": "VASP, shifted towards our DFT code", "charge": 2, "energy_eV": -1.18}, "HSE06": {"program": "our DFT code", "charge": 2, "energy_eV": -2.11, "by_charge_with_fermi_level_at_valence_band_top_eV": {"+4": -8.12, "+3": -7.36, "+2": -5.78, "+1": -2.51}}, "rev-vdW-DF2": {"program": "VASP, shifted towards our DFT code", "charge": 2, "energy_eV": -0.79}, "agreement": {"on_the_sign": "they agree", "spread_eV": 1.32, "spread_as_percent_of_the_mean_size": 97}}, "explaining_quantities": {"about": "These are for the first supercell, and the charges that came out stable, except those whose energy is only an estimate. Each functional relaxes from the last one's structure, and stops once it's predicted to gain under 8 meV more (16 in r²SCAN, after its first step), so distances may be a few hundredths of an Å off its own minimum, or still the last one's. One k-point can split bonds that should be equal, by as much as 6% for a soft centre in a narrow gap, and so a splitting of that size doesn't show a real distortion. A guest's move off its site may be false too. Orbitals are Kohn–Sham ones at the supercell's one k-point, which misses the band edges, and count from that functional's own valence-band top with no correction for the cell's charge, so they aren't transition levels. The nearest atoms needn't all be bonded.", "host_band_edges_on_r²SCAN's_structure_with_the_mean_potentials_aligned": {"r²SCAN": {"valence_band_top_eV": 0.0, "conduction_band_bottom_eV": 2.51}, "HSE06": {"valence_band_top_eV": -0.63, "conduction_band_bottom_eV": 3.0}}, "host_static_permittivity_in_r²SCAN_principal_values": [27.2, 58.1, 58.1], "r²SCAN": {"moments_and_shares": "within VASP's atomic spheres", "by_charge": {"+4": {"no_atom_moved_in_this_functional": true, "nearest_atoms_Å": {"O": [1.83, 1.83, 1.83, 1.83, 1.85]}, "largest_move_of_a_host_atom_Å": 0.6, "the_cell's_moment_μB": 2, "moment_on_the_guest_μB": 1.08, "highest_filled_orbital": {"eV": -0.07, "percent_on_the_guest": 5}, "lowest_empty_orbital": {"eV": 0.76, "percent_on_the_guest": 45}}, "+3": {"nearest_atoms_Å": {"O": [1.79, 1.79, 1.83, 1.83]}, "largest_move_of_a_host_atom_Å": 0.21, "the_cell's_moment_μB": 1, "moment_on_the_guest_μB": 0.81, "highest_filled_orbital": {"eV": 0.04, "percent_on_the_guest": 42}, "lowest_empty_orbital": {"eV": 1.32, "percent_on_the_guest": 75}}, "+2": {"is_settled": false, "no_atom_moved_in_this_functional": true, "nearest_atoms_Å": {"O": [1.85, 1.85, 1.85, 1.85]}, "largest_move_of_a_host_atom_Å": 0.15, "the_cell's_moment_μB": 0, "highest_filled_orbital": {"eV": 1.26, "percent_on_the_guest": 88}, "lowest_empty_orbital": {"eV": 2.91, "percent_on_the_guest": 47}}, "+1": {"no_atom_moved_in_this_functional": true, "nearest_atoms_Å": {"O": [1.95, 1.95, 1.95, 1.96]}, "largest_move_of_a_host_atom_Å": 0.1, "the_cell's_moment_μB": 1, "moment_on_the_guest_μB": 0.88, "highest_filled_orbital": {"eV": 2.1, "percent_on_the_guest": 86}, "lowest_empty_orbital": {"eV": 2.94, "percent_on_the_guest": 0}}}}, "HSE06": {"moments_and_shares": "Hirshfeld's and Voronoi's, in our DFT code", "by_charge": {"+4": {"nearest_atoms_Å": {"O": [1.83, 1.83, 1.86, 1.86, 1.9]}, "largest_move_of_a_host_atom_Å": 0.68, "the_cell's_moment_μB": 2, "moment_on_the_guest_μB": 0.98, "highest_filled_orbital": {"eV": -0.11, "percent_on_the_guest": 2}, "lowest_empty_orbital": {"eV": 2.12, "percent_on_the_guest": 8}}, "+3": {"nearest_atoms_Å": {"O": [1.78, 1.78, 1.81, 1.81]}, "largest_move_of_a_host_atom_Å": 0.22, "the_cell's_moment_μB": 1, "moment_on_the_guest_μB": 0.88, "highest_filled_orbital": {"eV": -0.06, "percent_on_the_guest": 1}, "lowest_empty_orbital": {"eV": 3.23, "percent_on_the_guest": 73}}, "+2": {"nearest_atoms_Å": {"O": [1.95, 1.95, 1.97, 1.97, 2.14]}, "largest_move_of_a_host_atom_Å": 0.17, "the_cell's_moment_μB": 2, "moment_on_the_guest_μB": 1.68, "highest_filled_orbital": {"eV": 0.5, "percent_on_the_guest": 27}, "lowest_empty_orbital": {"eV": 4.15, "percent_on_the_guest": 2}}, "+1": {"nearest_atoms_Å": {"O": [1.98, 1.98, 1.98, 1.98]}, "largest_move_of_a_host_atom_Å": 0.1, "the_cell's_moment_μB": 1, "moment_on_the_guest_μB": 0.91, "highest_filled_orbital": {"eV": 2.03, "percent_on_the_guest": 85}, "lowest_empty_orbital": {"eV": 4.15, "percent_on_the_guest": 0}}}}, "DD-RSH-CAM": {"moments_and_shares": "Hirshfeld's and Voronoi's, in our DFT code", "by_charge": {"+4": {"is_settled": false, "nearest_atoms_Å": {"O": [1.82, 1.82, 1.85, 1.85, 2.01]}, "largest_move_of_a_host_atom_Å": 0.63, "the_cell's_moment_μB": 2, "moment_on_the_guest_μB": 1.2, "highest_filled_orbital": {"eV": -0.12, "percent_on_the_guest": 0}, "lowest_empty_orbital": {"eV": 3.54, "percent_on_the_guest": 2}}, "+2": {"is_settled": false, "nearest_atoms_Å": {"O": [1.94, 1.94, 1.98, 1.98, 2.16]}, "largest_move_of_a_host_atom_Å": 0.15, "the_cell's_moment_μB": 2, "moment_on_the_guest_μB": 1.8, "highest_filled_orbital": {"eV": 0.05, "percent_on_the_guest": 11}, "lowest_empty_orbital": {"eV": 5.13, "percent_on_the_guest": 0}}, "0": {"is_settled": false, "nearest_atoms_Å": {"O": [1.93, 1.93, 1.93, 1.93]}, "largest_move_of_a_host_atom_Å": 0.17, "the_cell's_moment_μB": 2, "moment_on_the_guest_μB": 1.8, "highest_filled_orbital": {"eV": 2.78, "percent_on_the_guest": 0}, "lowest_empty_orbital": {"eV": 5.08, "percent_on_the_guest": 0}}}}}, "structure": {"host": {"relaxed_in": "r²SCAN", "relaxed_by": "our DFT code", "origin_choice": 2, "cell": {"a": 3.778, "c": 9.58}, "sites": [["Ti", "4a", 0, 0.75, 0.125], ["O", "8e", 0, 0.25, 0.0823]], "starting_structure": "a measured one from the Crystallography Open Database"}, "defect_in_r²SCAN": {"supercell_vectors_Å": [[0.0, 0.0, 9.58], [-7.555, 7.555, 0.0], [-9.444, -1.889, 4.79]], "the_16_nearest_atoms_from_the_guest_by_charge_Å": {"+4": [["O", 0.0, 1.72, 0.62], ["O", 0.0, -1.72, 0.62], ["O", -1.83, 0.01, 0.06], ["O", 1.83, -0.01, 0.06], ["O", 0.0, 0.0, -1.85], ["Ti", -2.02, -2.01, 0.34], ["Ti", 2.03, 2.01, 0.35], ["Ti", -2.02, 0.03, -2.04], ["Ti", 2.03, -0.03, -2.04], ["Ti", 2.03, -2.03, 0.36], ["Ti", -2.03, 2.03, 0.36], ["O", 0.02, 0.0, 3.1], ["O", -1.95, -1.87, -1.61], ["O", 1.96, 1.87, -1.6], ["O", -1.97, 1.89, -1.61], ["O", 1.97, -1.9, -1.61]], "+3": [["O", 0.01, -1.74, 0.44], ["O", 0.0, 1.74, 0.43], ["O", -1.82, 0.0, -0.15], ["O", 1.82, 0.0, -0.15], ["O", 0.0, -0.01, -2.6], ["Ti", -2.01, -2.0, 0.16], ["Ti", 2.01, 2.0, 0.16], ["Ti", -2.03, 2.01, 0.16], ["Ti", 2.03, -2.01, 0.16], ["O", 0.01, 0.0, 2.97], ["Ti", -1.94, 0.01, -2.29], ["Ti", 1.95, -0.01, -2.29], ["O", -1.93, -1.87, -1.8], ["O", 1.94, 1.87, -1.8], ["O", -1.94, 1.87, -1.8], ["Ti", -0.01, 1.91, 2.62]], "+2, not settled": [["O", 0.0, -1.83, 0.28], ["O", 0.0, 1.83, 0.28], ["O", 1.83, -0.01, -0.27], ["O", -1.83, 0.0, -0.28], ["Ti", 1.98, 1.97, 0.01], ["Ti", -1.98, -1.98, 0.0], ["O", 0.01, -0.02, -2.8], ["O", 0.02, -0.01, 2.81], ["Ti", -1.98, 1.99, 0.0], ["Ti", 1.99, -2.0, 0.01], ["Ti", -1.9, 0.0, -2.41], ["Ti", 0.0, 1.88, 2.43], ["Ti", 1.91, -0.01, -2.41], ["Ti", 0.01, -1.92, 2.42], ["O", 1.93, 1.87, -1.96], ["O", -1.92, 1.87, -1.96]], "+1": [["O", 0.01, -1.92, 0.35], ["O", 0.01, 1.92, 0.35], ["O", 1.92, -0.01, -0.35], ["O", -1.92, -0.01, -0.35], ["Ti", -1.95, 1.95, 0.0], ["Ti", 1.96, 1.94, 0.0], ["Ti", -1.95, -1.96, 0.0], ["Ti", 1.97, -1.97, 0.0], ["O", 0.01, -0.02, -2.82], ["O", 0.02, -0.01, 2.82], ["Ti", -1.88, -0.01, -2.4], ["Ti", 0.01, 1.88, 2.41], ["Ti", 1.9, -0.01, -2.4], ["Ti", 0.01, -1.9, 2.41], ["O", -1.88, 1.87, -1.97], ["O", -1.88, 1.88, 1.98]]}}}, "notes": {"on all the methods": ["Charges from +4 to 0 were calculated, in a supercell of 72 atoms whose images lie 9.6 Å apart. There, at one mean-value k-point, away from Γ, VASP relaxed 72 defect structures with PBEsol, and then, with r²SCAN, the best at each charge that the defect held. A relaxation stops, often at its first step in the second functional, once it is predicted to gain under 4 meV more in the first or 8 meV in the second (16 after its first step), and that gain is counted. One that runs out of steps may have up to 50 meV left. The size correction (after Kumagai and Oba) uses a static permittivity of 27 to 58 by axis. Of the structures in PBEsol, 44 began from random places, at charges of +4, +3, +2, +1 and 0. Where PBEsol left other forms near the best there, the lowest few were relaxed in r²SCAN too. Last, three in PBEsol began from the best structure of a nearby charge. That stage found no clearly lower state that is counted. Since the first supercell's size can decide between close structures, one more of them, at a charge of +3, was relaxed in r²SCAN in a larger one too. No clearly lower state came of that.", "No charge more positive than +4 was calculated, though it may reach one, so a level may be missing, and the formation energy too high.", "Only its likeliest places and some random ones were calculated, so a lower one may have been missed.", "A guest that takes a host atom's site, and leaves that atom between the others, can count as this defect too, but the search often misses such forms. The values aren't compared with those of the two as separate defects, which may cost less.", "Only the nearest neighbours are listed, so longer bonds may be left out.", "Every value leaves out spin–orbit coupling, which in r²SCAN hardly changes the host's gap.", "The host was relaxed with its symmetry kept. On a coarser k-mesh that both codes took, VASP's gap with the supercell's PAW files differs from our DFT code's in HSE06 by −0.082 eV (−2.3%), and in DD-RSH-CAM by −0.095 eV (−2.1%). The conduction-band bottom is set by our DFT code's gap, so depths below it from VASP's cells would change by as much against VASP's own.", "DD-RSH-CAM's share of exact exchange comes from the electronic permittivity in r²SCAN, and wasn't made self-consistent. Fitted to the screening in the random-phase approximation on r²SCAN's bands, its inverse range is 1.39 Å⁻¹.", "The search can still miss a lower structure. In 91 settled defects of a random sample, twelve further random starting structures at each charge that they held lowered the least energy at some Fermi level by over 0.1 eV in 11, in r²SCAN's first supercell. The median of those falls was 0.4 eV (17% of the gap), and the largest 1.9 eV. Counting unstable charges too, 27 of 424 states fell by over 0.1 eV. This record's values include no such further random structures.", "To scale any error here, 0.1 eV is 2.8% of this crystal's gap in HSE06. The tests and other runs of ours that the methods' notes cite mostly used earlier builds of the programs."], "on r²SCAN": ["Aligned by the mean electrostatic potential, HSE06's valence-band top lies 0.63 eV below r²SCAN's, and its conduction-band bottom 0.49 eV above r²SCAN's, whose gap is 2.51 eV with the supercell's settings. Unless it is said below, a deep level stays put while those edges move, so its depth changes by that edge's shift.", "With r²SCAN, VASP also relaxed the states that are stable or nearly so in a larger supercell, of 144 atoms whose images lie 12.2 Å apart, and corrected them likewise. That changed their energies by +0.12 eV at +4, +0.08 eV at +3, +0.03 eV at +2 and 0.00 eV at +1. One more state was run in that cell, but at a charge of +1 in a form that isn't r²SCAN's stable one, not every run there finished and came to rest, so its energy is less sure. The results include those changes, while the structures and the relaxation that follows a capture are the first cell's. Any other charge takes the change of the nearest one that was repeated. Counting from the valence-band top, the first cell alone gave (+4/+3) at 0.98 eV; (+3/+2) at 1.77 eV; (+2/+1) at 2.88 eV; (+1/0) not settled.", "The level (+1/0) isn't given: a further electron may well be held like the one before it, but this method can't show how deeply. It isn't known whether the defect can turn negative.", "At a charge of +2, it has 4 O at 1.85 Å. At a charge of +1, with one unpaired electron and 79% of the atoms' spin on one Ni, it has 4 O at 1.95 Å. At a charge of +3, with one unpaired electron and 77% of the atoms' spin on one Ni, it has 4 O at 1.79 to 1.83 Å. At a charge of +4, with two unpaired electrons and 74% of the atoms' spin on one Ni and one O, it has 5 O at 1.83 Å.", "At a charge of +3 the defect can capture an electron from the conduction-band bottom, which frees 1.91 eV. The atoms then move, by 1.7 amu^½ Å in mass-weighted distance, and give 0.73 eV to phonons, so the emission peaks at 1.18 eV. Of that relaxation, 0.23 eV is the correction for the cell's size, mostly for the ions' polarisation beyond it. The motion and its forces are only those within the cell. By the forces that set off that motion, the phonons' mean energy is 69 meV, and so the Huang–Rhys factor is 11. That makes the band 0.53 eV wide at half its height in the cold, and 0.56 eV at 300 K. The two states' parabolas cross 0.48 eV up, which is the classical barrier to capture without light. Any error in HSE06's gap passes into these energies. Stiff modes rule the phonons' mean energy, so the Huang–Rhys factor is a lower bound. This isn't the light of a transition within Ni's own d or f shells, which wasn't calculated. In our tests of an earlier version of this method in GaN, emission peaks were 0.15 to 0.9 eV too low, or 4 to 26% of its gap.", "Where Ni has a partly filled d or f shell, its levels are less sure, since r²SCAN misplaces such a shell. The spin isn't settled, since in the first supercell, with two unpaired electrons the charge of +2 lies only about 0.03 eV higher than with none. At a charge of 0 a state with two unpaired electrons lay lowest in PBEsol, but had some of its charge in a band. So the one that was kept, with no unpaired electrons, may be an excited state, and that charge more stable than it seems.", "These further numbers aren't settled. By r²SCAN's own states, at +4, +3, +2, +1 and 0, (+1/0) lies 0.33 eV inside the conduction band.", "These numbers aren't settled, and are only for information. With the Fermi level at the valence-band top, the formation energy came out at 1.67 eV or less at a charge of 0. A bound isn't a run's energy, but that of the next charge with a weakly bound carrier added.", "With the Fermi level less than 2.40 eV above the valence-band top its energy is below zero, so it would form until it had pushed the Fermi level back.", "In such a compound of Ti, HSE06's gap may be too wide as well as too narrow, and the levels' depths err with it. The edges' error also passes into the formation energies of charged states, and of those with a shallow or localised carrier.", "The chemical potentials rest on energies at 0 K in r²SCAN, by our DFT code, of the elements, the host and any competing phases, each relaxed within its symmetry and searched for lower magnetic states in small cells. Those phases were picked from lists of known and predicted crystals by earlier calculations and learned potentials' estimates, so one may have been missed. Unmeasured cells that seem to be only the host with a little of the guest weren't counted."], "on HSE06": ["Our DFT code then relaxed the perfect cell and eight of the defect's structures in HSE06, on the same lattice. The perfect cell's atoms moved by up to 0.01 Å, which gained 0.06 eV, and the defect's structures were given the same moves beforehand. The valence-band top and the gap of 3.67 eV are HSE06's by our DFT code for the crystal's own cell, whose atoms were relaxed likewise, but on a k-mesh and with its symmetry kept. That widened the gap by 0.04 eV.", "At each structure's end our DFT code searched for a lower electronic state, with the net spin free. The atoms were held in that search, so it can miss a state that is lower only once they have moved. At a charge of 0 it found a state 0.64 eV lower, with a net moment of 2.0 μB, which isn't counted, since a carrier is in a band or a wide orbital there, which gains too much by exchange with itself in so small a cell.", "With r²SCAN, VASP also relaxed the states that are stable or nearly so in a larger supercell, of 144 atoms whose images lie 12.2 Å apart, and corrected them likewise. That changed their energies by +0.12 eV at +4, +0.08 eV at +3, +0.03 eV at +2 and 0.00 eV at +1. One more state was run in that cell, but at a charge of +1 in a form that isn't r²SCAN's stable one, not every run there finished and came to rest, so its energy is less sure. HSE06 wasn't run in that cell, and its energies at those charges are given the same changes. Any other charge takes the change of the nearest one that was repeated.", "As the Fermi level rises through the gap, the defect's charge goes from +4 to +3, then +2, then +1, then 0. (+4/+3) lies 0.76 eV above the valence-band top and 2.91 eV below the conduction-band bottom. (+3/+2) lies 1.58 eV above the valence-band top and 2.09 eV below the conduction-band bottom. (+2/+1) lies 3.26 eV above the valence-band top and 0.41 eV below the conduction-band bottom. (+1/0) isn't settled: at a charge of 0, a further electron may well be held like the one before it, but this method can't show by how much. It isn't known whether the defect can turn negative.", "Counting from the valence-band top, the study from r²SCAN's energies, in HSE06's gap of 3.63 eV on r²SCAN's structure, has (+4/+3) at 0.94 eV; (+3/+2) at 1.72 eV; (+2/+1) at 2.85 eV; (+1/0) not settled.", "At a charge of +2, with two unpaired electrons and 84% of the atoms' spin on one Ni, it has 5 O at 1.95 to 2.14 Å. At a charge of +3, with one unpaired electron and 82% of the atoms' spin on one Ni, it has 4 O at 1.78 to 1.81 Å. At a charge of +1, with one unpaired electron and 85% of the atoms' spin on one Ni, it has 4 O at 1.98 Å. At a charge of +4, with two unpaired electrons and 85% of the atoms' spin on one Ni and one O, it has 5 O at 1.83 to 1.90 Å.", "The defect's own relaxation in HSE06 gained 0.18 eV at +4, 0.02 eV at +3, 0.02 eV at +2, 0.02 eV at +1 and 0.02 eV at 0.", "At a charge of +3 the defect can capture an electron from the conduction-band bottom, which frees 2.09 eV. The atoms then move, by 3.4 amu^½ Å in mass-weighted distance, and give 1.41 eV to phonons, so the emission peaks at 0.68 eV. Of that relaxation, 0.23 eV is the correction for the cell's size, mostly for the ions' polarisation beyond it. The motion and its forces are only those within the cell. By the forces that set off that motion, the phonons' mean energy is 77 meV, and so the Huang–Rhys factor is 18. That makes the band 0.78 eV wide at half its height in the cold, and 0.82 eV at 300 K. The two states' parabolas cross 0.08 eV up, which is the classical barrier to capture without light. Any error in HSE06's gap passes into these energies. Stiff modes rule the phonons' mean energy, so the Huang–Rhys factor is a lower bound. This isn't the light of a transition within Ni's own d or f shells, which wasn't calculated. By these energies so much of what the capture frees goes to phonons that it would hardly give light, so its peak and width are only for information. This hybrid's light, as it's calculated here, wasn't checked against measurement.", "Where Ni has a partly filled d or f shell, its levels are less sure, since its starting structures and spins come from semilocal functionals, and a hybrid too can misplace such a shell.", "These further numbers aren't settled. Another state at a charge of 0 isn't counted, since some of the charge is in a band. If it is counted, then by HSE06's own states, at +4, +3, +2, +1 and 0, (+1/0) lies 0.26 eV inside the conduction band. The energy of so spread an electron depends on the cell. At its one k-point, the perfect crystal's lowest empty level lies 0.46 eV above the conduction-band bottom, and the electron gains up to 0.16 eV by exchange with itself.", "In such a compound of Ti, HSE06's gap may be too wide as well as too narrow, and the levels' depths err with it.", "The search can miss holes that are trapped on separate anions, and the hybrid was given a further start for them only where its notes say so, on one choice of atoms. So a state with several holes may lie lower than any here, by some tenths of an eV or more, which would move or add levels on the valence band's side."], "on DD-RSH-CAM": ["Our DFT code then relaxed the perfect cell and eight of the defect's structures in DD-RSH-CAM, on the same lattice. The perfect cell's atoms moved by up to 0.03 Å, which gained 0.21 eV, and the defect's structures were given the same moves beforehand. The valence-band top and the gap of 4.66 eV are DD-RSH-CAM's by our DFT code for the crystal's own cell, whose atoms were relaxed likewise, but on a k-mesh and with its symmetry kept. That widened the gap by 0.09 eV. DD-RSH-CAM's share of exact exchange falls from 100% at short range to 17% at long range, which is the inverse of the crystal's electronic permittivity, and is half way between at 0.3 Å. Where a band edge is made of d levels whose shell isn't full, DD-RSH-CAM's gap can be far too wide: by 1 to 3 eV in the monoxides from MnO to NiO (Liu et al., 2020, J. Phys.: Condens. Matter 32, 015502). In our tests it is 0.7 eV too wide in TiO₂, whose shell is empty, and in LiCoO₂, whose cobalt has no moment, it is 6.5 eV where HSE06 gives 4.2.", "At each structure's end our DFT code searched for a lower electronic state, with the net spin free. The atoms were held in that search, so it can miss a state that is lower only once they have moved. At a charge of 0 the state that counts is that search's, with two unpaired electrons, and lies 1.95 eV below the state with no net spin from which the search began, which is part of its gain on relaxing.", "With r²SCAN, VASP also relaxed the states that are stable or nearly so in a larger supercell, of 144 atoms whose images lie 12.2 Å apart, and corrected them likewise. That changed their energies by +0.12 eV at +4, +0.08 eV at +3, +0.03 eV at +2 and 0.00 eV at +1. One more state was run in that cell, but at a charge of +1 in a form that isn't r²SCAN's stable one, not every run there finished and came to rest, so its energy is less sure. DD-RSH-CAM wasn't run in that cell, and its energies at those charges are given the same changes. Any other charge takes the change of the nearest one that was repeated.", "As the Fermi level rises through the gap, the defect's charge seems to go from +4 to +2, then 0. (+4/+2) lies 1.36 eV above the valence-band top and 3.30 eV below the conduction-band bottom. It takes more than one electron at once (negative U), and there the charge +3 lies 0.17 eV higher. (+2/0) isn't settled: at a charge of +1, a further electron may well be held like the one before it, but this method can't show by how much. Whatever that state's energy, the charges +2 and 0 cross 4.35 eV above the valence-band top and 0.31 eV below the conduction-band bottom. The charge of 0 may not be stable at all, since the state at a charge of +1 may lie lower. No negative state was found to be stable in the gap.", "Counting from the valence-band top, the study from r²SCAN's energies, in HSE06's gap of 3.6 eV, has (+4/+3) at 0.94 eV; (+3/+2) at 1.72 eV; (+2/+1) at 2.85 eV; (+1/0) not settled. That puts (+4/+3) 2.69 eV, (+3/+2) 1.91 eV and (+2/+1) 0.78 eV below HSE06's conduction-band bottom.", "At a charge of +2, with two unpaired electrons and 91% of the atoms' spin on one Ni, it has 5 O at 1.94 to 2.16 Å. At a charge of +4, with two unpaired electrons and 82% of the atoms' spin on one Ni and one O, it has 5 O at 1.82 to 2.01 Å. At a charge of 0, with two unpaired electrons and 89% of the atoms' spin on one Ni and two Ti, it has 4 O at 1.93 Å.", "The defect's own relaxation in DD-RSH-CAM gained 0.48 eV at +4, 0.06 eV at +3, 0.05 eV at +2 and 3.14 eV at 0.", "The following capture's numbers are only for information, and aren't settled, since one of its two states isn't counted as stable. At a charge of +4 the defect can capture an electron from the conduction-band bottom, which frees 3.13 eV. The atoms then move, by 3.6 amu^½ Å in mass-weighted distance, and give 1.16 eV to phonons, so the emission peaks at 1.98 eV. Of that relaxation, 0.27 eV is the correction for the cell's size, mostly for the ions' polarisation beyond it. The motion and its forces are only those within the cell. By the forces that set off that motion, the phonons' mean energy is 66 meV, and so the Huang–Rhys factor is 18. That makes the band 0.65 eV wide at half its height in the cold, and 0.70 eV at 300 K. The two states' parabolas cross 0.85 eV up, which is the classical barrier to capture without light. Any error in DD-RSH-CAM's gap passes into these energies. This capture is at the level (+4/+3), 1.53 eV above the valence-band top and 3.13 eV below the conduction-band bottom. That isn't among the levels above, since the state at a charge of +3 misses being stable by 0.17 eV where it comes nearest. In that state, with one unpaired electron and 84% of the atoms' spin on one Ni, it has 4 O at 1.80 Å.", "Where Ni has a partly filled d or f shell, its levels are less sure, since its starting structures and spins come from semilocal functionals, and a hybrid too can misplace such a shell. No run was made at a negative charge, since the search stops where PBEsol shows no level of the defect's own for more electrons, so such a state isn't ruled out.", "These further numbers aren't settled. A state at a charge of +1 isn't counted, since a carrier is bound less than in r²SCAN with its self-interaction taken out. If it is counted, then by DD-RSH-CAM's own states, at +4, +3, +2, +1 and 0, (+2/+1) lies 0.37 eV inside the conduction band.", "The search can miss holes that are trapped on separate anions, and the hybrid was given a further start for them only where its notes say so, on one choice of atoms. So a state with several holes may lie lower than any here, by some tenths of an eV or more, which would move or add levels on the valence band's side."]}, "run_times": ["HSE06 single point, with a search for lower states, in our DFT code (72 atoms): 13 s on one H200.", "HSE06 relaxation, with a search for lower states, in our DFT code (72 atoms): 12 s on one H200.", "HSE06 band edges of the host in our DFT code (6 atoms): 8 s on 16 vCPUs (AMD EPYC).", "HSE06 relaxation of the host's own cell in our DFT code (6 atoms): 70 s on 8 vCPUs (Intel Xeon).", "HSE06 band edges of the host in our DFT code (6 atoms): 18 s on 8 vCPUs (AMD EPYC).", "HSE06 relaxation, with a search for lower states, in our DFT code, 9 runs (73 atoms): 465 to 3,967 s each on 8 vCPUs (AMD EPYC, Intel Xeon).", "DD-RSH-CAM single point, with a search for lower states, in our DFT code (72 atoms): 23 s on one H200.", "DD-RSH-CAM relaxation, with a search for lower states, in our DFT code (72 atoms): 13 s on one H200.", "DD-RSH-CAM band edges of the host in our DFT code (6 atoms): 13 s on 16 vCPUs (AMD EPYC).", "DD-RSH-CAM relaxation of the host's own cell in our DFT code (6 atoms): 35 s on 8 vCPUs (AMD EPYC).", "DD-RSH-CAM band edges of the host in our DFT code (6 atoms): 32 s on 8 vCPUs (AMD EPYC).", "DD-RSH-CAM relaxation, with a search for lower states, in our DFT code, 8 runs (73 atoms): 1,757 to 12,724 s each on 8 vCPUs (AMD EPYC, Intel Xeon).", "HSE06 single point, with a search for lower states, in our DFT code (73 atoms): 952 s on 8 vCPUs (Intel Xeon).", "DD-RSH-CAM single point, with a search for lower states, in our DFT code (73 atoms): 2,724 s on 8 vCPUs (Intel Xeon).", "HSE06 single point of a reference in our DFT code (1 atoms): 104 s on 8 vCPUs (AMD EPYC).", "r²SCAN single point, with a search for lower states, in our DFT code, 5 runs (72 to 73 atoms): 39 to 299 s each on 8 vCPUs (AMD EPYC, Intel Xeon).", "r²SCAN single point of a reference in our DFT code (1 atoms): 5 s on 8 vCPUs (AMD EPYC).", "G₀W₀ of the host in our DFT code (6 atoms): 8 s on 16 vCPUs (AMD EPYC).", "G₀W₀ of a doped supercell in our DFT code (73 atoms): 93 s on 16 vCPUs (Intel Xeon)."]}